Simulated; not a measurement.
{"formula": "CaMgIr4", "space_group": "F-43m", "property": "Mössbauer parameters", "of": {"nucleus": "193Ir"}, "method": {"name": "r²SCAN", "program": "dft", "known_error": "These runs use the DFT code's usual PAW data, as the ground state did."}, "notes": ["The hyperfine field rests on the calculated magnetic order, leaves out its orbital and dipolar parts, which can be as large, and isn't given as a value. It has hardly been tested at this nucleus, and may be several times off.", "Spin–orbit coupling is left out, which can move the gradients at and beside Ir. In our tests it moved some heavy elements' by next to nothing, and Bi's in Bi₂Se₃ by over half.", "The gradients are those of the magnetic state, whose order, uneven filling of the orbitals or slight distortion can give a site a gradient or an asymmetry that the structure's symmetry forbids."], "caution": "The crystal's structure or ground state is in some doubt; see the notes after the results.", "values": {"sites": {"Ir": {"isomer_shift_mm_per_s": 1.18, "quadrupole_splitting_mm_per_s": -2.77, "Vzz_1e21_V_per_m2": -18.0, "asymmetry": 0, "Vzz_axis": "along ⟨111⟩", "contact_hyperfine_field_T": null}}}, "structure": {"cell": {"a": 7.427}, "sites": [["Ca", "4a", 0, 0, 0], ["Mg", "4c", 0.25, 0.25, 0.25], ["Ir", "16e", 0.6248, 0.6248, 0.6248]], "relaxed_in": "r²SCAN", "starting_structure": "a calculated one from the Alexandria database"}, "ground_state": {"method": "r²SCAN", "program": "dft", "energy_above_hull_meV_per_atom": 71, "magnetic_order": "ferromagnetic"}, "notes_on_the_results": {"notes": ["The parameters are for atoms at rest. Velocities are for the γ ray of 73 keV. The splitting has the sign of eQVzz, for the ground level's tabulated quadrupole moment Q of +751 mb (Stone, IAEA, INDC(NDS)-0833, 2021).", "At Ir the calculation gives a contact hyperfine field of −7.7 T, counted as positive along the crystal's net spin moment.", "By Löwdin's projections in the DFT code, Ir's d orbitals hold 8.04 electrons, and dxy + dx²−y² − (dxz + dyz)/2 − dz² is +0.37, with z along the axis of Vzz. These counts move charge from anions to cations, so they compare only between sites with like neighbours, and to about 0.03 electron. A positive imbalance makes Vzz more positive, but uneven p orbitals, which aren't counted, often outweigh it.", "The isomer shift is against Ir metal, from the density at the nucleus by a straight line that is fitted to the measured shifts of 7 sites. So few sites make the known error itself unsure, and five of them are complex ions, which we calculated in salts of our own choice.", "The remaining notes are on the crystal's structure and ground state.", "DFT often gives a metal weak moments that the real one lacks, so this one's may not be real.", "Spin–orbit coupling takes the ground state's density of states at the Fermi level from 0.55 to 0.88 per eV per atom. So large a change may come from a sharp peak, and is then unreliable.", "Spin–orbit coupling takes the ground state's largest spin moment from 0.23 to 0.13 μB."]}, "run_times": {"this_property": ["r²SCAN single point with electric field gradients (6 atoms, 16×16×16 k-mesh, spin-polarised): 79 s on 4 vCPUs (Intel Xeon).", "r²SCAN single point with electric field gradients on a coarser k-mesh as a check (6 atoms, 12×12×12 k-mesh, spin-polarised): 99 s on 4 vCPUs (Intel Xeon).", "r²SCAN single point (6 atoms, 1,024 k-points, spin-polarised): 28 s on 4 vCPUs (AMD EPYC).", "Together these used 14 vCPU-minutes."]}}